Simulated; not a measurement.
{"formula": "FeTiO3", "space_group": "R-3", "property": "how the gap and the moments change with volume and pressure", "method": {"name": "a calculation under pressure, starting from the crystal as relaxed in optB88-vdW", "program": "VASP 6.6.1", "run_in": "optB88-vdW", "as_run": ["VASP calculated the response to pressure, in optB88-vdW."], "in_general": "The crystal is held at 2% less and more volume, or 1% if its gap is narrow, with its shape and atoms relaxed, in the ground state's own method and magnetic order. The gap is that method's own, and not a hybrid's. No slope counts where the two sides differ widely, as when another band edge or spin state takes over. Our DFT code or VASP gives each cell's forces, stress, moments and levels. Our DFT code relaxes the atoms, and our own scripts do so for VASP, whose stress they correct for its cutoff. They also choose the cells and take differences.", "caveats": ["The ground state's runs didn't search the filling of the open d or f shell, so a state of lower energy, perhaps with a gap, may have been missed."]}, "structure": {"cell": {"a": 5.069, "c": 13.999}, "sites": [["Fe", "6c", 0, 0, 0.1481], ["Ti", "6c", 0, 0, 0.3522], ["O", "18f", 0.0162, 0.3644, 0.9202]], "relaxed_in": "optB88-vdW", "starting_structure": "a measured one from the Crystallography Open Database"}, "values": {"gap's_slope_with_the_logarithm_of_the_volume_in_eV": null, "gap's_slope_with_pressure_in_meV_per_GPa": null, "least_direct_gap's_slope_with_the_logarithm_of_the_volume_in_eV": null, "growth_of_the_moments_for_1%_more_volume_in_%": 0.01, "bulk_modulus_under_hydrostatic_pressure_in_GPa": 190}, "notes_on_the_results": {"notes": ["VASP calculated the response to pressure, in optB88-vdW.", "Under pressure: with 2% less and more volume (steps of 0.02 in ln V), and the shape and atoms relaxed, in the same magnetic order, the pressure changes by +3.97 and −3.63 GPa, which is a bulk modulus of 190 GPa. Each 1% of volume changes a by 0.27% and c by 0.45%.", "The integral of the spin density's size, which is 0.81 μB per atom, changes by −0.02% when squeezed and by 0.00% when stretched, so d ln m/d ln V is 0.01. The net moment doesn't change."]}, "run_times": {"this_calculation": ["The learned potential PET-OMat, finite-difference Hessian to precondition DFT's relaxation, 5 runs (10 atoms): 9 to 11 s each on 4 vCPUs (Intel Xeon), summing to 49 s.", "VASP, optB88-vdW relaxation in a fixed cell, 5 runs (10 atoms, 10×10×10 k-mesh, spin-polarised): from 12 min (2 steps) to 19 min (3 steps) on 16 vCPUs, summing to 76 min.", "Together these used 20 vCPU-hours."]}}